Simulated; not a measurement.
{"formula": "CuGaS2", "space_group": "I-42d", "property": "the elastic constants, and the bulk, shear and Young's moduli", "method": {"name": "small strains, starting from the crystal as relaxed in RPBE", "program": "our DFT code", "run_in": "RPBE", "as_run": ["Our DFT code strained the relaxed crystal, in RPBE."], "in_general": "The cell is strained slightly along each independent direction, its atoms are relaxed, and the elastic constants are read from the stresses, in the ground state's own method and magnetic order. The moduli are Hill's means for a dense polycrystal at 0 K. They say how a perfect crystal gives at first, and nothing of when it yields or breaks. Our DFT code, VASP or ABINIT gives the forces and stresses, and our own scripts fit the constants to them. Outside our DFT code they also relax the atoms, and they correct VASP's stress for its cutoff."}, "notes": ["Our DFT code strained the relaxed crystal, in RPBE."], "structure": {"cell": {"a": 5.438, "c": 10.749}, "sites": [["Cu", "4a", 0, 0, 0], ["Ga", "4b", 0, 0, 0.5], ["S", "8d", 0.2501, 0.25, 0.125]], "relaxed_in": "RPBE", "starting_structure": "a measured one from the Crystallography Open Database"}, "values": {"bulk_modulus_in_GPa": 66, "shear_modulus_in_GPa": 34, "Young's_modulus_in_GPa": 88}, "notes_on_the_results": {"notes": ["Elastic constants in GPa (atoms relaxed under strains of about 1%, x along a and y in the plane of a and b): C₁₁ = 94.5, C₁₂ = 51.0, C₁₃ = 52.1, C₃₃ = 96.1, C₄₄ = 47.0, C₆₆ = 47.3.", "A polycrystal, by Hill's mean: bulk modulus 66.2 GPa, shear modulus 34.5 GPa, Young's modulus 88.1 GPa, Poisson's ratio 0.28."]}, "run_times": {"this_calculation": ["Our DFT code, RPBE relaxation in a fixed cell for the elastic constants, 4 runs (8 atoms, 392 k-points): from 11 s (4 steps) to 37 s (5 steps) on 16 vCPUs (AMD EPYC), summing to 87 s."]}}